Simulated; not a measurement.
{"formula": "Ca3Pd3Tl2Pb", "space_group": "Amm2", "property": "plasma frequency and Fermi velocity", "method": {"name": "r²SCAN", "program": "The DFT code and BoltzTraP2 26.3.1", "known_error": "In our tests on 28 metals, its plasma frequencies missed the measured ones by 13% in the median and were mostly too high, most of all in the magnets Fe and FeSn, at 1.7 and 2.6 times the measured."}, "notes": ["BoltzTraP2 interpolated the bands from 3161 irreducible k-points. The sums over the Fermi surface are at 300 K, without spin–orbit coupling. The plasma frequency is Drude's, unscreened. All electrons are taken to have one mean free path λ, which isn't calculated. Correlations that make electrons heavier are left out."], "values": {"plasma_frequency_eV": 3.94, "rms_fermi_velocity_1e5_m_per_s": 5.84, "resistivity_times_mean_free_path_1e-16_ohm_m2": 20.9, "lowest_plasma_frequency_eV": 3.71, "highest_plasma_frequency_eV": 4.19, "resistivity_times_mean_free_path_along_best_axis_1e-16_ohm_m2": 18.3, "resistivity_times_mean_free_path_along_worst_axis_1e-16_ohm_m2": 23.8}, "structure": {"cell": {"a": 3.988, "b": 13.488, "c": 7.755}, "sites": [["Ca", "2a", 0, 0, 0], ["Ca", "4d", 0, 0.2019, 0.3983], ["Pd", "2a", 0, 0, 0.6], ["Pd", "4e", 0.5, 0.165, 0.1017], ["Tl", "4e", 0.5, 0.1337, 0.7311], ["Pb", "2b", 0.5, 0, 0.3389]], "relaxed_in": "r²SCAN", "starting_structure": "a calculated one from the Open Quantum Materials Database"}, "ground_state": {"method": "r²SCAN", "program": "dft", "energy_above_hull_meV_per_atom": 3, "magnetic_order": "none"}, "notes_on_the_results": {"notes": ["The plasma frequency is 4.19 eV along a, 3.90 along c and 3.71 along b, with a root mean square of 3.94. On their own k-mesh, these sums have 0.40 states per eV and atom at the Fermi level.", "The resistivity times λ is 18.3 × 10⁻¹⁶ Ω m² along a, 21.4 along c and 23.8 along b, with a harmonic mean of 20.9."]}, "run_times": {"this_property": ["r²SCAN single point with band energies (9 atoms, 210 k-points, bands at 72 k-points): 42 s on 4 vCPUs (Intel Xeon).", "r²SCAN single point with band energies, 9 runs (9 atoms, 210 k-points): from 29 s (bands at 175 k-points) to 87 s (bands at 1,580 k-points) on 16 vCPUs (Intel Xeon), summing to 7.6 min.", "BoltzTraP2, band interpolation and Boltzmann transport, 5 runs (9 atoms, 5 bands): from 7 s (175 irreducible k-points) to 66 s (3,161 irreducible k-points) on 4 vCPUs (AMD EPYC), summing to 1.7 min.", "Together these used 2.2 vCPU-hours."]}}